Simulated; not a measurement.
{"formula": "MoGe", "space_group": "P2_13", "property": "electric field gradients and quadrupole couplings", "method": {"name": "r²SCAN", "program": "dft", "known_error": "In our tests on 74 crystals, 83 quadrupole couplings of various elements lay typically 10% from the measured ones, and within 25% four times in five, though small ones can be far off."}, "notes": ["The gradients are for atoms at rest. Vzz is the tensor's principal value of largest size. A coupling is the size of eQVzz/h, for the isotope's tabulated quadrupole moment Q (Stone, IAEA, INDC(NDS)-0833, 2021)."], "caution": "Some of these results are doubtful; see the notes after them.", "structure": {"cell": {"a": 4.971}, "sites": [["Mo", "4a", 0.1138, 0.1138, 0.1138], ["Ge", "4a", 0.4028, 0.4028, 0.4028]], "relaxed_in": "r²SCAN", "starting_structure": "a calculated one from the Alexandria database"}, "values": {"sites": {"Mo": {"Vzz_1e21_V_per_m2": -2.09, "asymmetry": 0.0, "isotope": "95Mo", "quadrupole_coupling_size_MHz": 1.11, "highest_NQR_line_MHz": 0.334}, "Ge": {"Vzz_1e21_V_per_m2": -8.04, "asymmetry": 0.0, "Vzz_axis": "along ⟨111⟩ (towards a neighbouring Mo)", "isotope": "73Ge", "quadrupole_coupling_size_MHz": 38.1, "highest_NQR_line_MHz": 6.35}}}, "ground_state": {"method": "r²SCAN", "program": "dft", "energy_above_hull_meV_per_atom": 73, "magnetic_order": "none"}, "notes_on_the_results": {"notes": ["Among the atoms of Ge, Vzz lies along 4 different directions.", "By Löwdin's projections, Ge's p orbital along the axis of Vzz holds 0.99 electrons, and the two across it 0.90 each on average. These counts move charge from anions to cations, so they compare only between sites with like neighbours, and to about 0.03 electron. In our tests an imbalance of under 0.2 electron followed the gradient poorly.", "At Mo, a coarser mesh of k-points may change the gradient by up to a quarter, or by 0.04 × 10²¹ V/m² where it is small."]}, "run_times": {"this_property": ["r²SCAN single point with electric field gradients (8 atoms, 3,456 k-points): 19 s on 16 vCPUs (AMD EPYC).", "r²SCAN single point with electric field gradients (8 atoms, 1,458 k-points): 26 s on 4 vCPUs (AMD EPYC).", "r²SCAN single point (8 atoms, 686 k-points): 19 s on 4 vCPUs (AMD EPYC).", "Together these used 8.1 vCPU-minutes."]}}